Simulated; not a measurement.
{"formula": "Cr2GeVS6", "space_group": "R3", "property": "refractive index and optical absorption", "method": {"name": "r²SCAN by independent particles, moved to HSE06's gap, without excitons, local fields, phonons or spin–orbit coupling", "program": "dft", "known_error": "We have no test on magnets, and in our tests on 54 other crystals with direct gaps over 1.2 eV, it missed the refractive index measured below the gap by 3% on average."}, "notes": ["HSE06 can open a false gap in a magnetic chalcogenide, pnictide or intermetallic compound of V, Cr, Fe, Co or Ni that is really a metal, or make a real gap far too wide: in one of our tests three times the measured one.", "The onsets share the error of HSE06's gap. In our tests on 44 magnetic insulators of 3d metals, HSE06 missed the measured gap, mostly an edge of absorption, by 0.7 eV on average, and was usually too wide.", "The remaining notes are on the crystal's structure and ground state.", "r²SCAN can choose the wrong magnetic order, or give one to a crystal that really has none."], "caution": "Some of these results are doubtful; see the notes after them.", "structure": {"cell": {"a": 6.077, "c": 16.396}, "sites": [["Cr", "3a", 0, 0, 0], ["Cr", "3a", 0, 0, 0.5012], ["Ge", "3a", 0, 0, 0.1926], ["V", "3a", 0, 0, 0.6907], ["S", "9b", 0.0086, 0.6967, 0.0944], ["S", "9b", 0.0071, 0.3134, 0.5933]], "relaxed_in": "r²SCAN", "starting_structure": "a calculated one from the Alexandria database"}, "values": {"refractive_index_at_long_wavelengths": 3.65, "electronic_permittivity": 13.3, "refractive_index_at_589_nm": 2.93, "birefringence_at_long_wavelengths": 0.209, "birefringence_at_589_nm": 0.458, "abbe_number": null, "onset_of_direct_absorption_at_1_per_μm_eV": 1.13, "onset_above_band_gap_eV": 0.1, "onset_of_direct_absorption_at_10_per_μm_eV": 1.34, "direct_absorption_at_589_nm_per_μm": 25, "efficiency_of_an_ideal_solar_cell_0.5_μm_thick_by_direct_absorption_percent": 28.9}, "ground_state": {"method": "r²SCAN", "program": "dft", "energy_above_hull_meV_per_atom": 83, "magnetic_order": "antiferromagnetic"}, "notes_on_the_results": {"notes": ["Every transition is moved up by 0.74 eV, which makes the least direct gap 1.12 eV, as in HSE06. The band gap in HSE06 is 1.03 eV, and without phonons nothing is absorbed between the two.", "The transition across r²SCAN's least direct gap is weak: its Kane energy 2|p|²/m is 0.09 eV, as a mean over polarisations (0.07 across c and 0.12 along c). No transition at that point up to 3.0 eV higher has a mean Kane energy of 1 eV.", "Some polarisation reaches 1 per μm at 1.12 eV, and at 1.26 eV all of them do, a spread of 0.14 eV. By axis, it is first reached at 1.14 eV across c and 1.13 eV along c.", "Up to 8 eV, the mean ε₂, smoothed by 0.1 eV, has peaks of 12 at 1.7 eV and 11 at 4.3 eV.", "Light of 589 nm lies above the direct gap, so the index there is the real part of a complex one, which we haven't tested and which can change fast with the wavelength. The mean index rises by 0.2695 from 656 to 486 nm, for an Abbe number of 7.1, which doesn't count, since the crystal absorbs at or near those wavelengths.", "Sunlight (AM1.5G) offers 46.5 mA/cm² above the band gap of 1.03 eV, of which a film 500 nm thick on a mirror, with no reflection at its front, absorbs 42.5 by direct transitions. With only the radiative loss of a perfect absorber with that gap, a film's efficiency would be 28.9%. That is as uncertain as the absorption near the edge.", "The shift exceeds the gap that it corrects, so the strength of the absorption near the edge is uncertain. Where that absorption is strong, the index is uncertain too, even at long wavelengths. In a magnet one shift for all transitions is crude, and those within an ion's own shell, which colour many such crystals, are missing. Its magnetic order, with its orbitals, has less symmetry than the given structure, and so adds to any difference between polarisations. Domains, or warmth, would average that part out.", "The order of its spins splits polarisations that the given structure makes alike, so the spread of the onsets is unsure, and the birefringence may owe something to that order.", "The remaining notes are on the crystal's structure and ground state.", "In its magnetic order, a distortion strains the crystal by up to 0.5% and shifts atoms by up to 0.02 Å, which is averaged out in the structure that is given.", "Without a U, the gap in r²SCAN of a compound with moments on an open d shell can be several times too narrow."]}, "run_times": {"this_property": ["HSE06 single point with band energies (20 atoms, 24 k-points, bands at 6 k-points, spin-polarised): 1.7 min on 16 vCPUs (AMD EPYC).", "r²SCAN single point with independent-particle optics (20 atoms, 108 k-points, 191 bands, k·p interpolation between the k-points, spin-polarised): 2.4 min on 16 vCPUs (AMD EPYC).", "r²SCAN single point with independent-particle optics (20 atoms, 108 k-points, 1 k-point for the optics, 54 empty bands, spin-polarised): 2.4 min on 16 vCPUs (AMD EPYC).", "Together these used 1.7 vCPU-hours."]}}